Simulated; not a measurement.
{"formula": "K2CrO4", "space_group": "Pnma", "property": "the optical frequencies, with the atoms that move in each", "method": {"name": "lattice dynamics at Γ, starting from the crystal as relaxed in LAK", "program": "VASP 6.6.1", "run_in": "LAK", "as_run": ["VASP calculated the vibrations at Γ from displacements in LAK, for the relaxed crystal."], "in_general": "The harmonic frequencies at the zone centre of the primitive cell are calculated in the ground state's own method and magnetic order, for a metal or an insulator. They leave out the longitudinal shift, anharmonicity and the rest of the zone, so they can't show that a crystal is stable. Against 15 or more crystals' measurements, r²SCAN's and HSE06's highest frequency was typically 2 or 3% off, more if soft. Our DFT code gives the force constants, or VASP the forces on displaced atoms, from which our own scripts take them. The scripts impose the crystal's symmetry and the acoustic sum rule, and find the modes."}, "notes": ["VASP calculated the vibrations at Γ from displacements in LAK, for the relaxed crystal."], "caution": "Some of these results are doubtful; see the notes after them.", "values": {"lowest_optical_vibration_at_Γ_in_cm⁻¹": 2, "highest_vibration_at_Γ_without_the_longitudinal_shift_in_cm⁻¹": 971}, "structure": {"cell": {"a": 7.589, "b": 5.837, "c": 10.291}, "sites": [["K", "4c", 0.0131, 0.25, 0.1997], ["K", "4c", 0.3369, 0.25, 0.9153], ["Cr", "4c", 0.2716, 0.25, 0.5777], ["O", "4c", 0.1993, 0.25, 0.4262], ["O", "4c", 0.488, 0.25, 0.5808], ["O", "8d", 0.1955, 0.0196, 0.6513]], "relaxed_in": "LAK", "starting_structure": "a measured one from the Crystallography Open Database"}, "notes_on_the_results": {"notes": ["Optical vibrations at Γ in cm⁻¹, each with the element that has the largest share of its kinetic energy: 2 (58% O), 27 (58% O), 34 (92% O), 46 (93% O), 49 (62% O), 59 (59% O), 66 (39% K), 68 (64% O), 72 (52% K), 76 (63% O), 89 (38% O), 91 (78% K), 92 (34% O), 95 (83% O), 100 (63% K), 100 (43% O), 101 (77% K), 103 (72% K), 110 (79% O), 114 (92% O), 114 (67% K), 116 (65% O), 117 (74% K), 119 (69% K), 122 (40% K), 124 (54% O), 127 (62% K), 129 (75% O), 130 (58% O), 133 (86% K), 145 (60% K), 150 (93% K), 151 (62% K), 152 (55% K), 156 (83% K), 156 (63% K), 159 (67% K), 160 (56% K), 169 (76% K), 174 (91% K), 174 (80% K), 183 (64% K), 188 (62% K), 192 (89% K), 194 (80% K), 349 (100% O), 352 (100% O), 355 (100% O), 356 (99% O), 357 (99% O), 360 (100% O), 362 (99% O), 368 (99% O), 396 (75% O), 399 (75% O), 399 (74% O), 400 (76% O), 401 (77% O), 403 (77% O), 404 (76% O), 409 (77% O), 416 (77% O), 418 (79% O), 421 (80% O), 421 (77% O), 899 (71% O), 905 (89% O), 906 (95% O), 907 (97% O), 911 (66% O), 911 (66% O), 912 (66% O), 912 (96% O), 913 (66% O), 918 (77% O), 920 (70% O), 922 (72% O), 939 (66% O), 942 (69% O), 955 (67% O), 971 (69% O). In a polar crystal these are the transverse frequencies.", "The lowest frequency is too near zero to tell whether the crystal would distort, since for such a vibration a real one under 20 cm⁻¹ can't be told from an imaginary one.", "Each element's frequency in cm⁻¹, if one of its atoms moved in every primitive cell, all in step, with the other atoms held, as a root mean square over sites and directions: K 137, Cr 571 and O 519. The root mean square of all the frequencies at Γ, with the three acoustic ones as zero, is 454 cm⁻¹."], "on_the_method": {"caveats": ["The lowest frequency is too near zero to tell whether the crystal would distort, since for such a vibration a real one under 20 cm⁻¹ can't be told from an imaginary one."]}}, "run_times": {"this_calculation": ["VASP, LAK forces in one displaced cell for Γ phonons, 26 runs (28 atoms, 24 k-points): 4.2 to 14 min each on 16 vCPUs, summing to 2.9 h."]}}